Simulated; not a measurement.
{"formula": "Zr3Pt", "space_group": "Pm-3n", "property": "optical response and colour of a metal", "method": {"name": "r²SCAN", "program": "dft", "known_error": "In our tests on 21 metals, its reflectance near 633 nm missed the measured one by 4 percentage points in the median, but by 19 to 28 in copper, TiN and AuAl₂, and in an earlier test by 38 in VN."}, "notes": ["The spectrum is that of independent particles, without local fields or spin–orbit coupling. The free electrons' damping isn't calculated, but taken as 0.1 eV. The transitions between bands are smeared by 0.1 eV, and their lifetimes, which would smooth peaks and dips, are left out.", "A reflectance is a flat surface's at normal incidence, and the colour is that of its mirror reflection in daylight. They and ε are means over polarisations. The film is free-standing and has that mean ε, and the sunlight is AM1.5G. The sphere is far smaller than the wavelength, and a value for a range is a mean over photon energy. The dip is the lowest clear local minimum from 390 to 750 nm, and its place is only rough.", "The lowest plasmon is taken as the first energy at which ε₁ rises through zero with an ε₂ under 2, or under 5 if that zero is sharp. The strongest peak of energy loss can lie far higher. Over 8 eV ε₁ often grazes zero, so the plasmon can be many eV wide, and another zero could have counted. Its energy hasn't been tested against measurement."], "caution": "The crystal's structure or ground state is in some doubt; see the notes after the results.", "structure": {"cell": {"a": 5.442}, "sites": [["Zr", "6c", 0.25, 0, 0.5], ["Pt", "2a", 0, 0, 0]], "relaxed_in": "r²SCAN", "starting_structure": "a calculated one from the Alexandria database"}, "values": {"unscreened_plasma_energy_of_free_electrons_eV": 3.88, "lowest_plasmon_eV": 12.93, "interband_onset_eV": null, "reflectance_percent": {"450 nm": 60, "550 nm": 69, "633 nm": 66, "650 nm": 66}, "permittivity_at_633_nm": {"ε1": -8.6, "ε2": 31}, "dip_in_reflectance": {"wavelength_nm": 430, "reflectance_percent": 58}, "interband_ε2": {"0.5 eV": 101, "0.75 eV": 66, "1 eV": 38, "1.25 eV": 45, "1.5 eV": 34, "2 eV": 30, "3 eV": 11, "5 eV": 9.8}, "plasmonic_quality_−ε1/ε2_at_633_nm": 0.28, "colour_CIELAB": {"L*": 86, "a*": -5, "b*": 5, "C*": 7}, "sunlight_absorbed_by_an_opaque_piece_percent": 34, "daylight_through_a_10_nm_film_percent": 16, "absorption_of_a_small_sphere_in_water_um2_per_um3": {"400 to 700 nm": 15, "700 to 1350 nm": 3.7}, "mean_interband_ε2_from_800_to_2500_nm": 52}, "ground_state": {"method": "r²SCAN", "program": "dft", "energy_above_hull_meV_per_atom": 31, "magnetic_order": "none"}, "notes_on_the_results": {"notes": ["The mean ε₁ first rises through zero at 1.11 eV, but with an ε₂ of 41 that is too damped to count as a plasmon. The lowest zero that is sharp, or has little loss, is the plasmon at 12.93 eV.", "Up to 8 eV, the mean ε₂ of the transitions between bands has local peaks of 12 at 4.8 eV and 9.8 at 6.2 eV. It is already over 1 at 0.3 eV, the lowest energy that is looked at, so no onset is given. A clear window, in which it stays under 1 just above the plasmon, is looked for only where the plasmon lies under 5 eV.", "Between 0.5 and 5 eV, a small sphere of it in water absorbs with its most prominent peak at 3.29 eV, where its cross-section for each volume is 51 μm² per μm³ and ε is −3.3 + 6.9i. The sphere's plasmon needs ε₁ near −3.5 and a small ε₂.", "The remaining notes are on the crystal's structure and ground state.", "The crystal lies 31 meV per atom above another structure of this formula, one from our own calculations in space group I-42m."]}, "run_times": {"this_property": ["r²SCAN single point with independent-particle optics (8 atoms, 500 k-points, 144 bands, k·p interpolation between the k-points): 44 s on 4 vCPUs (AMD EPYC)."]}}